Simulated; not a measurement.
{"formula": "Li3ErSb2", "space_group": "P-3m1", "property": "optical response and colour of a metal", "method": {"name": "r²SCAN", "program": "our DFT code", "known_error": "In our tests on 21 metals, its reflectance near 633 nm missed the measured one by 4 percentage points in the median, but by 19 to 28 in copper, TiN and AuAl₂, and in an earlier test by 38 in VN."}, "notes": ["The spectrum is that of independent particles, without local fields or spin–orbit coupling. The free electrons' damping isn't calculated, but taken as 0.1 eV. The transitions between bands are smeared by 0.1 eV, and their lifetimes, which would smooth peaks and dips, are left out.", "A reflectance is a flat surface's at normal incidence, and the colour is that of its mirror reflection in daylight. They and ε are means over polarisations. The film is free-standing and has that mean ε, and the sunlight is AM1.5G. The sphere is far smaller than the wavelength, and a value for a range is a mean over photon energy. The dip is the lowest clear local minimum from 390 to 750 nm, and its place is only rough.", "The 4f electrons of Er are held in the core, so every transition from or to them is missing.", "The remaining notes are on the crystal's structure and ground state.", "Er is calculated as trivalent, with its 4f electrons held in the core, so their moment and levels are left out. Its PAW file is pslibrary's, regenerated with an added f projector that was set by agreement with VASP.", "The ground state's values with spin–orbit coupling are our DFT code's without it, plus the changes that VASP finds in r²SCAN, since our DFT code can't add it with our PAW files that hold 4f electrons in the core."], "caution": "Some of these results are doubtful; see the notes after them.", "structure": {"cell": {"a": 4.513, "c": 7.129}, "sites": [["Li", "1a", 0, 0, 0], ["Li", "2d", "1/3", "2/3", 0.1481], ["Er", "1b", 0, 0, 0.5], ["Sb", "2d", "1/3", "2/3", 0.7459]], "relaxed_in": "r²SCAN", "starting_structure": "a calculated one, made by putting other elements into a structure from the Materials Project or the Crystallography Open Database and relaxing it with the learned potential PET-OMat"}, "values": {"unscreened_plasma_energy_of_free_electrons_eV": null, "polarisation_of_plasmon_and_onset": "none, as they are those of the mean ε", "lowest_plasmon_eV": null, "interband_onset_eV": 1.2, "reflectance_percent": {"450 nm": 37, "550 nm": 43, "633 nm": 45, "650 nm": 45}, "permittivity_at_633_nm": {"ε1": 15, "ε2": 16}, "dip_in_reflectance": {"wavelength_nm": 460, "reflectance_percent": 37}, "interband_ε2": {"0.5 eV": 0.06, "0.75 eV": 0.01, "1 eV": 0.0, "1.25 eV": 2.2, "1.5 eV": 5.8, "2 eV": 16, "3 eV": 14, "5 eV": 11}, "colour_CIELAB": {"L*": 71, "a*": 1, "b*": 5, "C*": 5}, "sunlight_absorbed_by_an_opaque_piece_percent": 60, "daylight_through_a_10_nm_film_percent": 30, "width_of_hyperbolic_range_eV": 0.0, "absorption_of_a_small_sphere_in_water_um2_per_um3": {"400 to 700 nm": 9.9, "700 to 1350 nm": 1.2}, "mean_interband_ε2_from_800_to_2500_nm": 1.6}, "ground_state": {"method": "r²SCAN", "program": "our DFT code", "energy_above_hull_meV_per_atom": 0, "magnetic_order_without_4f_moments": "none"}, "notes_on_the_results": {"notes": ["In this method it is a semimetal, whose few free carriers depend on how the Fermi level is smeared. Their plasma energy comes out about 0.3 eV (0.3 across c and 0.4 along c), which is too rough to count as a value, and the plasmon gets none either.", "Up to 8 eV, the mean ε₂ of the transitions between bands has local peaks of 16 at 2.0 eV and 14 at 3.0 eV. It first reaches 1 at 1.20 eV.", "At 633 nm, by axis, ε is 16 + 20i across c and 11 + 8.5i along c. Depending on the polarisation, it reflects 49% across c and 36% along c, a contrast of 13 points.", "The absorption of a small sphere of it in water has no strong, clear peak between 0.5 and 5 eV, but rises to 43 μm² per μm³ by 5 eV. The sphere's plasmon needs ε₁ near −3.5 and a small ε₂.", "From 4.59 eV to 5.32 eV, ε₁ is negative for one polarisation and positive for another. But to count as hyperbolic it has to be larger in size than ε₂ in both, and no such range is 0.05 eV wide. Within that stretch it comes nearest at 4.82 eV, where ε is 2.2 + 11i across c and −2.4 + 13i along c.", "The remaining notes are on the crystal's structure and ground state.", "The ground state's bands, in r²SCAN, touch or overlap only slightly, and that functional can close a real gap."]}, "run_times": {"this_property": ["Our DFT code, r²SCAN single point with independent-particle optics (6 atoms, 576 k-points, 67 bands, k·p interpolation between the k-points): 65 s on 4 vCPUs (Intel Xeon)."]}}